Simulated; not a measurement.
{"formula": "Ba3TlBr", "space_group": "P2_1/m", "property": "magnetic moments under pressure", "method": {"name": "r²SCAN+rVV10, from cells of slightly less and more volume with the shape and atoms relaxed, at 0 K", "program": "dft", "known_error": "In our tests of r²SCAN on three strongly magnetic metals, the net moment's fall with pressure was within 12% of the measured one in two of them, but three times too small in YFe₂, and in 29 crystals whose d ln m/d ln V was 1 or more, another meta-GGA found no magnetic order in half, and typically differed by a factor of two in the rest."}, "notes": ["The values leave out spin–orbit coupling.", "The remaining notes are on the crystal's structure and ground state.", "r²SCAN+rVV10 can give a metal moments that are too large, or that the real one lacks, and can choose the wrong order."], "caution": "Some of these results are doubtful; see the notes after them.", "structure": {"cell": {"a": 9.679, "b": 4.781, "c": 9.733, "beta": 105.17}, "sites": [["Ba", "2e", 0.0633, 0.25, 0.2608], ["Ba", "2e", 0.3189, 0.25, 0.9771], ["Ba", "2e", 0.6129, 0.25, 0.3821], ["Tl", "2e", 0.6689, 0.25, 0.7596], ["Br", "2e", 0.1364, 0.25, 0.6255]], "relaxed_in": "r²SCAN+rVV10", "starting_structure": "a calculated one from the Alexandria database"}, "values": {"log_moment_slope_with_log_volume": null, "hydrostatic_bulk_modulus_GPa": 14.8}, "ground_state": {"method": "r²SCAN+rVV10", "program": "dft", "energy_above_hull_meV_per_atom": 12, "magnetic_order": "ferrimagnetic", "kind_of_order_is_decided_in_this_method": false}, "notes_on_the_results": {"notes": ["With 2% less and more volume (steps of 0.02 in ln V), and the shape and atoms relaxed, in the same magnetic order, the pressure changes by +0.29 and −0.30 GPa, which is a bulk modulus of 14.8 GPa. Each 1% of volume changes a by 0.54%, b by −0.10% and c by 0.45%, and the angles too.", "The integral of the spin density's size, which is 0.24 μB per atom, changes by −2.02% when squeezed and by +1.12% when stretched. Those make no single slope, as where the spin state changes. The squeezed side alone gives a d ln m/d ln V of 1.01 and the stretched side 0.56, and neither counts as a result."]}, "run_times": {"this_property": ["r²SCAN+rVV10 relaxation in a fixed cell, 9 runs (10 atoms, 210 k-points, spin-polarised): from 20 s (1 step) to 2.4 min (3 steps) on 16 vCPUs, summing to 13 min."]}}